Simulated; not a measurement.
{"property": "hyperfine couplings of a paramagnetic defect, as ESR and ENDOR would see them", "host": "cubic BN", "formula": "BN", "defect": "Mg on a site of B", "symbol": "Mg_B", "charge": 0, "spin_S": "1/2", "method": "Every coupling is calculated by DFT, and not measured, in the plane-wave PAW program VASP 6.6.1 (a patched build), with the tensors as in Szász, Hornos, Marsman and Gali (Phys. Rev. B 88, 075202). Each is under its method's name: the screened hybrid HSE06; DD-PBE0, an unscreened hybrid with a share of 1/ε∞ = 0.224 of exact exchange (with ε∞ from r²SCAN in our DFT code); the meta-GGA r²SCAN; or the GGA PBEsol. With less exact exchange a trapped carrier tends to spread further. The cell has 216 sites, on r²SCAN's lattice from our DFT code, with the Γ point alone, a cutoff of 405 eV and the PAW files B, Mg_pv and N. The starting structure and the spin came from an earlier search over sites, shapes and spins, in r²SCAN and HSE06 in our DFT code. HSE06 relaxed it at that spin, aiming at forces under 0.05 eV/Å. Each method was then made self-consistent at that one structure and spin, from HSE06's orbitals. The contact term includes VASP's perturbative term for the core's polarisation at B and N, which VASP finds with a GGA's potential in every method. It leaves out the frozen core's polarisation at Mg. The calculation is scalar-relativistic, with no spin–orbit coupling, and so has no g shift and no orbital term. It has no vibrations either. Nuclear spins, moments and abundances are from EasySpin's table, after Stone (IAEA INDC(NDS)-0658 and 0650).", "lab_check": "For nuclei other than transition-metal guests' own, the method passed its check against 73 measured couplings of 45 centres: HSE06's median error in a coupling's size was 7%, with 65 within 30%. DD-PBE0's was 7%, r²SCAN's 10% and PBEsol's 19%. HSE06's median error in 16 measured quadrupole couplings' sizes was 8%, and 58 of 71 centres had the point group of their source's model. Signs weren't checked, and many of the measured values were read from abstracts or from others' tables. Another 8 measured centres have no finished calculation.", "known_error": "In tests in HSE06 on a few centres, the largest coupling of the atom with the most spin changed by up to 7% in a cell twice as large (5 centres, in SiC, AlN, Si₃N₄ and HfO₂), by up to 3% with a higher cutoff and finer grids (9 centres), and by under 1% when relaxed further (10). In the first two of those tests, weaker couplings changed by up to 11% and 6%. All of those were at the Γ point. For five more centres in smaller cells of InGaZnO₄, In₂O₃ and ZnO, three of them at a mean-value point, the higher cutoff and finer grids changed none by over 4%. In narrower gaps the spin reaches further, and the errors are larger: for Se⁺ in Si, in PBEsol, 512 sites on a mesh changed the nearest Si's coupling by about 20%, and a weaker one by over a factor of two. Each PAW file was tested on a few small radicals or free ions, against all-electron X2C in PySCF in the same functional, with the coupling's operator by our own code. Each isotope below has VASP's error in a for the worst test with s-like spin, and for the worst with pure p or d spin, whose a comes from polarisation alone, where there was such a test. Those errors are percentages of the all-electron HSE06 value, and a positive one lies on the side away from zero. With p or d spin, much of r²SCAN's and PBEsol's difference from HSE06 in a is this error in the core's treatment, so b and the atoms' spins compare the functionals more fairly. The field gradients weren't tested in that way. Quadrupole couplings of B, Zn, Ga, Ge and In may be somewhat off. Searching 61 defects again, with three times the random moves, found a lower state at 7 of their 183 stable charges (4%).", "definitions": "Couplings are for H = S·A·I, with the state's whole spin S, and include the sign of the isotope's magnetic moment. The isotropic part a is the contact term. The axial part b is half of the dipolar principal value of largest size, so an axial tensor has a + 2b along its axis and a − b across it. At g = 2, 28.0 MHz splits a line by 1 mT. Vzz is the electric field gradient's principal value of largest size, and η is |Vxx − Vyy|/|Vzz|. In the methods other than HSE06, b and Vzz are from the principal values whose axes lie nearest to HSE06's. An atom's spin is the net spin, in electrons, of all the space that is nearer to it than to any other atom, so a vacancy's is shared among its neighbours. The parts by angular momentum are those within its PAW sphere, which misses much of a diffuse orbital and can take in some of a neighbour's. Places are in Å from the defect's middle. They and the axes are in the Cartesian frame of the primitive cell below. A small v is a vacancy.", "structure_in_HSE06": {"in_words": "One Mg lies on a 4-fold site of B, with 4 N at 1.82 to 1.87 Å.", "atoms_as_element_x_y_z_spin": ["Mg 0.00 0.00 0.00 0.03", "N -1.05 -1.05 1.05 0.03", "N -1.05 1.05 -1.05 0.03", "N 1.05 -1.05 -1.05 0.03", "N 1.08 1.08 1.08 0.43"]}, "spin_on_all_atoms_by_element": {"HSE06": {"B": -0.02, "Mg": 0.03, "N": 0.99}, "DD-PBE0": {"B": -0.01, "Mg": 0.03, "N": 0.99}, "r²SCAN": {"B": -0.02, "Mg": 0.02, "N": 1.0}, "PBEsol": {"B": 0.04, "Mg": 0.02, "N": 0.94}}, "isotopes": {"²⁵Mg": {"I": "5/2", "γ/2π_MHz/T": -2.608, "Q_barn": 0.199, "natural_abundance_percent": 10.0, "tests_on_radicals": {"with s-like spin": {"all_electron_a_in_HSE06_MHz": -177, "VASP's_error_percent": {"HSE06": 0, "r²SCAN": -6, "PBEsol": 0}}, "VASP's_error_in_b_in_HSE06_percent": 1}}, "¹⁴N": {"I": "1", "γ/2π_MHz/T": 3.078, "Q_barn": 0.02044, "natural_abundance_percent": 99.632, "tests_on_radicals": {"with s-like spin": {"all_electron_a_in_HSE06_MHz": 127, "VASP's_error_percent": {"HSE06": 2, "r²SCAN": 13, "PBEsol": 5}}, "with pure p spin": {"all_electron_a_in_HSE06_MHz": 26.2, "VASP's_error_percent": {"HSE06": 6, "r²SCAN": 67, "PBEsol": 22}}, "VASP's_error_in_b_in_HSE06_percent": 3}}, "¹¹B": {"I": "3/2", "γ/2π_MHz/T": 13.663, "Q_barn": 0.04059, "natural_abundance_percent": 80.1, "tests_on_radicals": {"with s-like spin": {"all_electron_a_in_HSE06_MHz": 375, "VASP's_error_percent": {"HSE06": 1, "r²SCAN": 2, "PBEsol": 4}}, "with pure p spin": {"all_electron_a_in_HSE06_MHz": -22.0, "VASP's_error_percent": {"HSE06": 99, "r²SCAN": -81, "PBEsol": 5}}, "VASP's_error_in_b_in_HSE06_percent": 2}}}, "about_the_shells": "No symmetry was imposed on the runs. The approximate point group has those of the crystal's operations that keep the nearby atoms within 0.07 Å (0.2 Å in a flexible network, if its bonds match), and the main spins and their couplings within 15%, in HSE06 or on a mesh if one was run. Spins and tensors are averaged over it, since the supercell and its k-point often have less symmetry than the defect. Where they split like nuclei by more than that, the group found is too low. A shell is the nuclei of one element that lie about as far from the defect's middle and whose principal values match within about 5% of the largest, by symmetry or by chance. Its values are their mean, and its place, neighbours and axis are those of one of them. Only the defect's own atoms, those with the most spin and the most strongly coupled are given, and none that lies nearly as close to the defect's image in the next cell. The values are for one frozen structure, whose spin can be gathered on fewer atoms than ESR finds. A real centre that hops or tunnels between like distortions shows their average, and one on another of the host's sites may differ.", "approximate_point_group": "C3v", "shells": [{"nucleus": "²⁵Mg", "count": 1, "role": "the defect's own", "place_Å": "0.00 0.00 0.00", "from_the_nearest_atom_with_the_most_spin_Å": 1.87, "neighbours": "4 N at 1.82 to 1.87 Å", "spin_on_each_atom": {"HSE06": 0.026, "DD-PBE0": 0.025, "r²SCAN": 0.021, "PBEsol": 0.021}, "spin_in_its_sphere_in_HSE06": {"s": -0.004, "p": 0.016, "d": 0.01}, "isotropic_a_MHz": {"HSE06": 9.72, "DD-PBE0": 9.41, "r²SCAN": 5.52, "PBEsol": 3.46}, "axial_b_MHz": {"HSE06": -3.62, "DD-PBE0": -3.54, "r²SCAN": -2.7, "PBEsol": -2.41}, "principal_values_in_HSE06_MHz": [13.3, 13.3, 2.47], "axis_of_b_in_HSE06": "0.58 0.58 0.58", "quadrupole_coupling_eQVzz/h_MHz": {"HSE06": 17.4, "DD-PBE0": 17.0, "r²SCAN": 13.0, "PBEsol": 11.6}, "η_in_HSE06": 0.0}, {"nucleus": "¹⁴N", "count": 1, "role": "the one with the most spin in HSE06", "place_Å": "1.08 1.08 1.08", "neighbours": "3 B at 1.53 Å and 1 Mg at 1.87 Å", "spin_on_each_atom": {"HSE06": 0.434, "DD-PBE0": 0.42, "r²SCAN": 0.307, "PBEsol": 0.252}, "spin_in_its_sphere_in_HSE06": {"s": 0.014, "p": 0.327}, "isotropic_a_MHz": {"HSE06": 21.4, "DD-PBE0": 20.0, "r²SCAN": 21.5, "PBEsol": 8.39}, "core's_part_of_a_in_HSE06_MHz": -24.8, "axial_b_MHz": {"HSE06": 24.8, "DD-PBE0": 24.0, "r²SCAN": 17.6, "PBEsol": 14.1}, "principal_values_in_HSE06_MHz": [71.0, -3.34, -3.34], "axis_of_b_in_HSE06": "0.58 0.58 0.58", "quadrupole_coupling_eQVzz/h_MHz": {"HSE06": 1.11, "DD-PBE0": 0.95, "r²SCAN": -0.42, "PBEsol": -0.83}, "η_in_HSE06": 0.0}, {"nucleus": "¹¹B", "count": 3, "place_Å": "1.84 1.84 -0.01", "from_the_nearest_atom_with_the_most_spin_Å": 1.53, "neighbours": "4 N at 1.53 to 1.57 Å", "spin_on_each_atom": {"HSE06": -0.005, "DD-PBE0": -0.005, "r²SCAN": -0.004, "PBEsol": 0.002}, "spin_in_its_sphere_in_HSE06": {"s": -0.004, "p": -0.008}, "isotropic_a_MHz": {"HSE06": -17.8, "DD-PBE0": -17.0, "r²SCAN": -15.3, "PBEsol": -8.12}, "core's_part_of_a_in_HSE06_MHz": 1.07, "axial_b_MHz": {"HSE06": 1.63, "DD-PBE0": 1.57, "r²SCAN": 1.05, "PBEsol": 0.87}, "principal_values_in_HSE06_MHz": [-20.7, -18.1, -14.5], "axis_of_b_in_HSE06": "-0.57 -0.57 0.60", "quadrupole_coupling_eQVzz/h_MHz": {"HSE06": 0.41, "DD-PBE0": 0.4, "r²SCAN": 0.33, "PBEsol": 0.29}, "η_in_HSE06": 0.29}, {"nucleus": "¹⁴N", "count": 3, "place_Å": "0.91 2.73 2.73", "from_the_nearest_atom_with_the_most_spin_Å": 2.34, "neighbours": "4 B at 1.56 to 1.57 Å", "spin_on_each_atom": {"HSE06": 0.068, "DD-PBE0": 0.068, "r²SCAN": 0.058, "PBEsol": 0.05}, "spin_in_its_sphere_in_HSE06": {"s": 0.003, "p": 0.056}, "isotropic_a_MHz": {"HSE06": 5.44, "DD-PBE0": 5.19, "r²SCAN": 5.74, "PBEsol": 2.99}, "core's_part_of_a_in_HSE06_MHz": -4.3, "axial_b_MHz": {"HSE06": 4.43, "DD-PBE0": 4.38, "r²SCAN": 3.72, "PBEsol": 3.15}, "principal_values_in_HSE06_MHz": [14.3, 1.05, 0.97], "axis_of_b_in_HSE06": "0.34 0.67 0.67", "quadrupole_coupling_eQVzz/h_MHz": {"HSE06": 0.54, "DD-PBE0": 0.53, "r²SCAN": 0.39, "PBEsol": 0.33}, "η_in_HSE06": 0.1}, {"nucleus": "¹¹B", "count": 3, "place_Å": "1.80 1.80 3.62", "from_the_nearest_atom_with_the_most_spin_Å": 2.74, "neighbours": "4 N at 1.55 to 1.57 Å", "spin_on_each_atom": {"HSE06": -0.003, "DD-PBE0": -0.003, "r²SCAN": -0.003, "PBEsol": -0.001}, "spin_in_its_sphere_in_HSE06": {"s": -0.001, "p": -0.003}, "isotropic_a_MHz": {"HSE06": -4.46, "DD-PBE0": -4.36, "r²SCAN": -4.98, "PBEsol": -2.7}, "core's_part_of_a_in_HSE06_MHz": 0.47, "axial_b_MHz": {"HSE06": 0.58, "DD-PBE0": 0.56, "r²SCAN": 0.45, "PBEsol": 0.39}, "principal_values_in_HSE06_MHz": [-5.41, -4.68, -3.3], "axis_of_b_in_HSE06": "0.24 0.24 0.94", "quadrupole_coupling_eQVzz/h_MHz": {"HSE06": -0.16, "DD-PBE0": -0.15, "r²SCAN": -0.11, "PBEsol": -0.09}}, {"nucleus": "¹⁴N", "count": 3, "place_Å": "1.05 -1.05 -1.05", "from_the_nearest_atom_with_the_most_spin_Å": 3.02, "neighbours": "3 B at 1.50 to 1.51 Å and 1 Mg at 1.82 Å", "spin_on_each_atom": {"HSE06": 0.031, "DD-PBE0": 0.031, "r²SCAN": 0.032, "PBEsol": 0.031}, "spin_in_its_sphere_in_HSE06": {"s": 0.001, "p": 0.025}, "isotropic_a_MHz": {"HSE06": 0.91, "DD-PBE0": 0.82, "r²SCAN": 1.43, "PBEsol": 0.42}, "core's_part_of_a_in_HSE06_MHz": -1.87, "axial_b_MHz": {"HSE06": 1.99, "DD-PBE0": 2.01, "r²SCAN": 1.99, "PBEsol": 1.87}, "principal_values_in_HSE06_MHz": [4.88, -1.09, -1.07], "axis_of_b_in_HSE06": "-0.16 0.70 0.70", "quadrupole_coupling_eQVzz/h_MHz": {"HSE06": -3.17, "DD-PBE0": -3.17, "r²SCAN": -3.27, "PBEsol": -3.08}, "η_in_HSE06": 0.04}, {"nucleus": "¹⁴N", "count": 3, "place_Å": "4.51 0.90 4.51", "from_the_nearest_atom_with_the_most_spin_Å": 4.85, "neighbours": "4 B at 1.56 Å", "spin_on_each_atom": {"HSE06": 0.011, "DD-PBE0": 0.011, "r²SCAN": 0.013, "PBEsol": 0.012}, "spin_in_its_sphere_in_HSE06": {"p": 0.009}, "isotropic_a_MHz": {"HSE06": 0.88, "DD-PBE0": 0.84, "r²SCAN": 1.2, "PBEsol": 0.53}, "core's_part_of_a_in_HSE06_MHz": -0.73, "axial_b_MHz": {"HSE06": 0.78, "DD-PBE0": 0.79, "r²SCAN": 0.88, "PBEsol": 0.81}, "principal_values_in_HSE06_MHz": [2.44, 0.11, 0.09], "axis_of_b_in_HSE06": "0.70 0.16 0.70", "quadrupole_coupling_eQVzz/h_MHz": {"HSE06": 0.07, "DD-PBE0": 0.07, "r²SCAN": 0.07, "PBEsol": 0.07}}, {"nucleus": "¹¹B", "count": 6, "place_Å": "1.83 -1.85 -0.05", "from_the_nearest_atom_with_the_most_spin_Å": 3.23, "neighbours": "4 N at 1.50 to 1.59 Å", "spin_on_each_atom": {"HSE06": -0.001, "DD-PBE0": -0.001, "r²SCAN": -0.001, "PBEsol": 0.0}, "spin_in_its_sphere_in_HSE06": {"p": -0.001}, "isotropic_a_MHz": {"HSE06": -1.83, "DD-PBE0": -1.82, "r²SCAN": -2.28, "PBEsol": -1.42}, "core's_part_of_a_in_HSE06_MHz": 0.11, "axial_b_MHz": {"HSE06": 0.38, "DD-PBE0": 0.37, "r²SCAN": 0.28, "PBEsol": 0.26}, "principal_values_in_HSE06_MHz": [-2.4, -2.02, -1.08], "axis_of_b_in_HSE06": "-0.30 0.92 0.26", "quadrupole_coupling_eQVzz/h_MHz": {"HSE06": -0.58, "DD-PBE0": -0.58, "r²SCAN": -0.59, "PBEsol": -0.56}, "η_in_HSE06": 0.96}], "agreement_between_methods": {"about": "Each is against HSE06. The overlap is 1 − Σ|s − s′|/Σ(|s| + |s′|) over all atoms, and is 1 where their spins are the same. The counts and the mean are over the shells above that have a principal value of 5 MHz or more in HSE06, and the mean is of the changes' sizes, in the principal value whose axis lies nearest to that of HSE06's largest. DD-PBE0 has nearly HSE06's share of exact exchange in this host, so their agreement is little test.", "DD-PBE0": {"overlap_of_the_atoms'_spins": 0.98, "shells_with_the_same_sign_of_a": "5 of 5", "same_strongest_shell": true, "mean_change_in_the_largest_principal_value_percent": 3}, "r²SCAN": {"overlap_of_the_atoms'_spins": 0.84, "shells_with_the_same_sign_of_a": "5 of 5", "same_strongest_shell": true, "mean_change_in_the_largest_principal_value_percent": 17}, "PBEsol": {"overlap_of_the_atoms'_spins": 0.77, "shells_with_the_same_sign_of_a": "5 of 5", "same_strongest_shell": true, "mean_change_in_the_largest_principal_value_percent": 46}}, "host_crystal": {"space_group": "F-43m", "primitive_cell_Å": ["1.8049 -1.8049 0.0000", "-1.8049 0.0000 -1.8049", "1.8049 1.8049 0.0000"], "supercell_matrix": [[-3, 0, 3], [-3, 0, -3], [-3, -6, -3]], "nearest_image_Å": 10.8}, "run_times": ["a rough start in PBEsol or PBEsol+U, an HSE06 relaxation, and the couplings in HSE06 and then in the three other methods, in VASP (216 atoms): 1,691 s on 16 vCPUs (Intel Xeon)."]}